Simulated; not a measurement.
{"formula": "KCaBr3", "space_group": "Pnma", "property": "band gap under pressure", "method": {"name": "r²SCAN+rVV10, from cells of slightly less and more volume with the shape and atoms relaxed, at 0 K", "program": "dft", "known_error": "In our tests of r²SCAN on nine mostly stiff crystals without moments, the gap's dE/d ln V was on average 1.0 eV from the measured one and its dE/dP 7 meV per GPa, though a soft crystal's error per GPa can be many times that."}, "notes": ["The remaining notes are on the crystal's structure and ground state.", "The gap of a halide in r²SCAN+rVV10 is typically 25 to 35% too narrow, by our tests."], "values": {"gap_slope_with_pressure_meV_per_GPa": 137, "gap_slope_with_log_volume_eV": -2.9, "least_direct_gap_slope_with_log_volume_eV": -2.9, "hydrostatic_bulk_modulus_GPa": 21.1}, "structure": {"cell": {"a": 8.004, "b": 10.889, "c": 7.442}, "sites": [["K", "4c", 0.086, 0.25, 0.4676], ["Ca", "4a", 0, 0, 0], ["Br", "4c", 0.4703, 0.25, 0.6145], ["Br", "8d", 0.1927, 0.5562, 0.6842]], "relaxed_in": "r²SCAN+rVV10", "starting_structure": "a calculated one from the Materials Cloud three-dimensional crystals database, as copied in the data set Massive Atomic Diversity"}, "ground_state": {"method": "r²SCAN+rVV10", "program": "dft", "energy_above_hull_meV_per_atom": 9, "band_gap_eV": 5.43, "magnetic_order": "none"}, "notes_on_the_results": {"notes": ["With 2% less and more volume (steps of 0.02 in ln V), and the shape and atoms relaxed, the pressure changes by +0.44 and −0.41 GPa, which is a bulk modulus of 21.1 GPa. Each 1% of volume changes a by 0.13%, b by 0.29% and c by 0.57%.", "The r²SCAN+rVV10 gap changes by +57 meV when squeezed and by −60 meV when stretched, so dE/d ln V is −2.90 eV and dE/dP is 137.4 meV per GPa.", "The gap stays direct, so the least direct gap has nearly the same slope.", "The remaining notes are on the crystal's structure and ground state.", "The crystal lies 9 meV per atom above another structure of this formula, one from the Materials Project in space group Cmcm."]}, "run_times": {"this_property": ["r²SCAN+rVV10 relaxation in a fixed cell, 8 runs (20 atoms, 72 k-points): from 12 s (1 step) to 20 s (3 steps) on 16 vCPUs (AMD EPYC), summing to 2.2 min.", "r²SCAN+rVV10 single point with band energies, 3 runs (20 atoms, 3×3×3 k-mesh, bands at 42 k-points): 12 to 19 s each on 16 vCPUs (AMD EPYC), summing to 46 s.", "Together these used 48 vCPU-minutes."]}}